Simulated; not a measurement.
{"formula": "BaPdGaAl", "space_group": "R3m", "property": "relaxed structure and formation energy", "method": {"name": "r²SCAN", "program": "dft", "known_error": "On alloys and other crystals with few anions or none in our tests, it missed measured formation enthalpies by 0.05 eV per atom and volumes by 1.5% on average. Its competing phases and elements may have used any of our builds. Put on one zero, their energies agreed within 0.13 meV per atom in nine of ten, but about one magnetic run in fifty ended in another state."}, "notes": ["A learned potential took the relaxation's first steps, and DFT finished it. No distortion of lower symmetry was looked for, except any that an order of spins or orbitals brings, so the crystal may be unstable against one.", "The hull is built from a list of measured and predicted phases of these elements, in the same method. Most of those were relaxed by a learned potential and then loosely by DFT, which in a few left the potential's cell as it was.", "In our tests the cohesive energies of 22 transition metals missed by 0.4 eV per atom on average, and a compound carries its elements' errors in proportion.", "The states at the Fermi level are averaged over about 0.1 eV.", "Our list of phases has no other structure of this formula, so none was compared."], "caution": "Some of these results are doubtful; see the notes after them.", "structure": {"cell": {"a": 4.352, "c": 18.241}, "sites": [["Ba", "3a", 0, 0, 0], ["Pd", "3a", 0, 0, 0.4964], ["Ga", "3a", 0, 0, 0.1979], ["Al", "3a", 0, 0, 0.8059]], "relaxed_in": "r²SCAN", "before_relaxation": {"source": "a calculated one from the Alexandria database", "space_group": "R3m", "cell": {"a": 4.386, "c": 18.195}, "sites": [["Ba", "3a", 0, 0, 0], ["Pd", "3a", 0, 0, 0.4942], ["Ga", "3a", 0, 0, 0.1988], ["Al", "3a", 0, 0, 0.8051]]}}, "values": {"formation_energy_eV_per_atom": -0.614, "energy_above_hull_meV_per_atom": 93, "cohesive_energy_eV_per_atom": 3.76, "band_gap_eV": 0.0, "states_at_fermi_level_per_eV_per_atom": 0.61, "unenhanced_sommerfeld_coefficient_mJ_per_K2_per_mol_of_atoms": 1.43, "density_g_per_cm3": 5.67, "volume_Å3_per_atom": 24.93, "magnetic_order": "ferromagnetic", "kind_of_order_is_decided_in_this_method": false, "net_moment_μB_per_formula_unit": 0.65, "dimensions_of_bonding": 3, "is_polar": true, "nearest_neighbours_Å": {"Pd–Al": 2.55, "Pd–Ga": 2.59, "Ba–Ga": 3.52}, "neighbours": {"Ba": "4 Ga (3 at 3.52 and 1 at 3.61 Å), 4 Al (1 at 3.54 and 3 at 3.57 Å), 6 Pd (3 at 3.89 and 3 at 3.99 Å) and 6 Ba at 4.35 Å", "Pd": "3 Al at 2.55 Å, 3 Ga at 2.59 Å and 6 Ba (3 at 3.89 and 3 at 3.99 Å)", "Ga": "3 Pd at 2.59 Å, 3 Al at 2.73 Å and 4 Ba (3 at 3.52 and 1 at 3.61 Å)", "Al": "3 Pd at 2.55 Å, 3 Ga at 2.73 Å and 4 Ba (1 at 3.54 and 3 at 3.57 Å)"}, "lowest_mixture_of_other_formulas": [{"formula": "PdAl", "space_group": "P2_13", "share_of_atoms": 0.5, "formation_energy_eV_per_atom": -0.926, "structure_is_from": "the Materials Project"}, {"formula": "Ba8Ga7", "space_group": "P2_13", "share_of_atoms": 0.288, "formation_energy_eV_per_atom": -0.468, "structure_is_from": "the Materials Project"}, {"formula": "Ba5Ga6", "space_group": "P6_3/mcm", "share_of_atoms": 0.211, "formation_energy_eV_per_atom": -0.515, "structure_is_from": "the Materials Project"}], "energy_above_that_mixture_meV_per_atom": 93}, "notes_on_the_results": {"notes": ["The formation energy is relative to bcc Ba, fcc Pd (ferromagnetic in r²SCAN, unlike the real metal; the moments lower that metal by about 10 meV per Pd atom), α-Ga and fcc Al.", "The magnetic order is undecided, since a rougher run with opposed spins, which are slight within the atomic spheres, ended near or below parallel spins and wasn't followed up. DFT often gives a metal weak moments that the real one lacks, so this one's may not be real."]}, "run_times": {"relaxation_and_ground_state": ["The learned potential PET-MAD, first guess at the structure, which DFT may not use (4 atoms): 11 s on 4 vCPUs (AMD EPYC).", "r²SCAN single point, 8 runs: from 8 s (4 atoms, 320 k-points, light settings) to 75 s (8 atoms, 160 k-points, spin-polarised, light settings) on 4 vCPUs (Intel Xeon), summing to 2.9 min.", "r²SCAN single point (8 atoms, 196 k-points, spin-polarised, light settings): 23 s on 16 vCPUs (Intel Xeon).", "r²SCAN relaxation, 2 runs (4 atoms, 392 k-points): 18 s (6 steps) and 40 s (spin-polarised, 5 steps) on 4 vCPUs (Intel Xeon).", "r²SCAN relaxation, 2 runs (4 atoms, 2,560 k-points): 35 s (6 steps) and 48 s (spin-polarised, 5 steps) on 16 vCPUs (Intel Xeon).", "r²SCAN single point with band energies (4 atoms, 2,560 k-points, bands at 278 k-points, spin-polarised): 93 s on 16 vCPUs (Intel Xeon).", "Together these used 69 vCPU-minutes."]}}